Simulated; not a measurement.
{"formula": "FePt5Cu4", "space_group": "P4/mmm", "property": "electric field gradients and quadrupole couplings", "method": {"name": "r²SCAN", "program": "dft", "known_error": "These runs use the DFT code's usual PAW data, as the ground state did."}, "notes": ["The gradients are for atoms at rest. Vzz is the tensor's principal value of largest size. A coupling is the size of eQVzz/h, for the isotope's tabulated quadrupole moment Q (Stone, IAEA, INDC(NDS)-0833, 2021). A site's number counts its element's sites in the structure's order.", "Spin–orbit coupling is left out, which can move the gradients at and beside Pt. In our tests it moved some heavy elements' by next to nothing, and Bi's in Bi₂Se₃ by over half.", "At Fe, Cu1 and Cu2, a coarser mesh of k-points may change the gradient by up to a quarter, or by 0.04 × 10²¹ V/m² where it is small.", "The gradients are those of the magnetic state, whose order, uneven filling of the orbitals or slight distortion can give a site a gradient or an asymmetry that the structure's symmetry forbids. Where it makes a site's atoms differ, the largest is given. An NQR line leaves out the hyperfine field of that order, which would split it.", "The remaining notes are on the crystal's structure and ground state.", "r²SCAN puts the magnetic metals Cr, Fe and Co too low in energy beside many of their compounds, so one that has been made can seem unstable, most of all where that element is among its competing phases.", "r²SCAN can give a metal moments that are too large, or that the real one lacks, and can choose the wrong order."], "caution": "Some of these results are doubtful; see the notes after them.", "values": {"sites": {"Fe": {"Vzz_1e21_V_per_m2": 1.41, "asymmetry": 0.0}, "Pt1": {"Vzz_1e21_V_per_m2": 2.49, "asymmetry": 0.0, "Vzz_axis": "along c"}, "Pt2": {"Vzz_1e21_V_per_m2": 12.6, "asymmetry": 0.0, "Vzz_axis": "along c"}, "Pt3": {"Vzz_1e21_V_per_m2": 3.75, "asymmetry": 0.0, "Vzz_axis": "along c"}, "Cu1": {"Vzz_1e21_V_per_m2": -0.41, "asymmetry": 0.0, "isotope": "63Cu", "quadrupole_coupling_size_MHz": 2.19, "highest_NQR_line_MHz": 1.1}, "Cu2": {"Vzz_1e21_V_per_m2": -0.62, "asymmetry": 0.0, "isotope": "63Cu", "quadrupole_coupling_size_MHz": 3.29, "highest_NQR_line_MHz": 1.65}}}, "structure": {"cell": {"a": 2.758, "c": 17.82}, "sites": [["Fe", "1a", 0, 0, 0], ["Pt", "1d", 0.5, 0.5, 0.5], ["Pt", "2h", 0.5, 0.5, 0.1005], ["Pt", "2h", 0.5, 0.5, 0.301], ["Cu", "2g", 0, 0, 0.2023], ["Cu", "2g", 0, 0, 0.4006]], "relaxed_in": "r²SCAN", "starting_structure": "a calculated one from the Alexandria database"}, "ground_state": {"method": "r²SCAN", "program": "dft", "energy_above_hull_meV_per_atom": 31, "magnetic_order": "antiferromagnetic"}, "notes_on_the_results": {"notes": ["At Pt1, a coarser mesh of k-points changes the gradient by 12%.", "By Löwdin's projections in the DFT code, Pt1's d orbitals hold 9.17 electrons, and dxy + dx²−y² − (dxz + dyz)/2 − dz² is −0.17, with z along the axis of Vzz; Pt2's d orbitals hold 9.10 electrons, and dxy + dx²−y² − (dxz + dyz)/2 − dz² is −0.07, with z along the axis of Vzz; Pt3's d orbitals hold 9.17 electrons, and dxy + dx²−y² − (dxz + dyz)/2 − dz² is −0.15, with z along the axis of Vzz. These counts move charge from anions to cations, so they compare only between sites with like neighbours, and to about 0.03 electron. A positive imbalance makes Vzz more positive, but uneven p orbitals, which aren't counted, often outweigh it.", "The gradient at Pt1, Pt2 and Pt3 is what is left of large parts that cancel.", "We haven't compared a gradient at Pt1, Pt2 and Pt3 with measurement, so the known error doesn't cover it."]}, "run_times": {"this_property": ["r²SCAN single point with electric field gradients, 3 runs (20 atoms, 722 k-points, spin-polarised): 94 s to 18 min each on 16 vCPUs (Intel Xeon), summing to 22 min.", "r²SCAN search for the lowest filling of the orbitals with electric field gradients (20 atoms, 722 k-points, spin-polarised): 13 min on 16 vCPUs (Intel Xeon).", "r²SCAN single point with electric field gradients on a coarser k-mesh as a check (20 atoms, 324 k-points, spin-polarised): 2.1 min on 16 vCPUs (Intel Xeon).", "r²SCAN single point (20 atoms, 324 k-points, spin-polarised): 63 s on 16 vCPUs (AMD EPYC).", "Together these used 10 vCPU-hours."]}}